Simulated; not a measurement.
{"formula": "Ba3Sr4O7", "space_group": "Immm", "property": "point defect", "of": {"defect": "F on O's site", "site": ["O", "4j", 0.5, 0, 0.0735]}, "method": {"name": "r²SCAN supercell at one k-point, searched from several starting structures in PBEsol, relaxed in VASP, given its energies by single points in our DFT code, corrected for its size, and set against HSE06's band edges", "program": "VASP 6.6.1 for the supercells' structures, with our DFT code for their energies, our DFT code for the band edges and the permittivity, and pydefect 0.10.1 for the correction", "known_error": "Twenty donors' levels were 0.15 eV from measured ones on average, but the seven deeper than 0.1 eV were 0.4 off and the worst 1.4; formation energies were 0.5 eV off for Schottky and Frenkel pairs, nearly all in halides, and a like calculation of neutral oxygen vacancies was 0.8 eV off. All those tests but the oxygen vacancies' had VASP's energies for the supercells, and not our DFT code's. The cells weren't relaxed again in our DFT code, which would usually change the energies only slightly."}, "notes": ["The remaining notes are on the crystal's structure and ground state.", "The gap in r²SCAN is typically 20 to 30% too narrow, by our tests."], "caution": "Some of these results are doubtful; see the notes after them.", "values": {"host_band_gap_eV": 3.86, "stable_charges": [1, 0], "further_charges_may_be_stable": true, "transition_levels": [{"charges": "+1/0", "above_valence_band_eV": 3.85, "below_conduction_band_eV": 0.0, "kind": "shallow donor"}], "formation_energy_with_fermi_level_at_valence_band_top_eV": {"+1": -3.09, "0": 0.76}, "formation_energy_with_fermi_level_in_mid_gap_eV": -1.17, "growth_for_these_energies": {"favours_the_defect": "most", "chemical_potentials_from_elements_at_0_K_eV": {"F": -6.25, "O": -5.46}, "in_equilibrium_with": ["the phases into which the crystal would decompose, in its place", "solid BaO from the Materials Project", "solid BaF₂ from the Materials Project", "solid Ba₂O from our own calculations"]}}, "structure": {"cell": {"a": 3.763, "b": 5.336, "c": 26.466}, "sites": [["Ba", "2a", 0, 0, 0], ["Ba", "4i", 0, 0, 0.1451], ["Sr", "4i", 0, 0, 0.2852], ["Sr", "4i", 0, 0, 0.4282], ["O", "2d", 0.5, 0, 0.5], ["O", "4j", 0.5, 0, 0.0735], ["O", "4j", 0.5, 0, 0.2221], ["O", "4j", 0.5, 0, 0.3597]], "relaxed_in": "r²SCAN", "starting_structure": "a calculated one from the Materials Project"}, "ground_state": {"method": "r²SCAN", "program": "our DFT code", "energy_above_hull_meV_per_atom": 36, "magnetic_order": "none"}, "notes_on_the_results": {"notes": ["Charges from +1 to −1 were calculated, in a supercell of 84 atoms whose images lie 11.3 Å apart. There, at one mean-value k-point, away from Γ, VASP relaxed twelve defect structures with PBEsol, and then, with r²SCAN, the best at each charge that the defect held. A relaxation stops, often at its first step in the second functional, once it is predicted to gain under 4 meV more in the first or 8 meV in the second, and that gain is counted. One that runs out of steps may have up to 50 meV left. The size correction (after Kumagai and Oba) uses a static permittivity of 28 to 43 by axis. Of three sites it is on the one that is lowest at a charge of +1, by 0.11 and 0.13 eV in PBEsol. Its other charges were started only there, and on another site its levels may differ. Of the four sites that O has, only three were calculated.", "Aligned by the mean electrostatic potential, HSE06's valence-band top lies 0.75 eV below r²SCAN's, and its conduction-band bottom 0.33 eV above r²SCAN's, whose gap is 2.78 eV with the supercell's settings. Unless it is said below, a deep level stays put while those edges move, so its depth changes by that edge's shift.", "The formation energies and levels are from single points in our DFT code with r²SCAN, at the same k-point, on the structures that VASP relaxed: the perfect cell's and the defect's at a charge of +1. The elements' energies are our DFT code's too, as the chemical potentials are. The structures, the spins, the orbitals that decide which states count and the band masses are VASP's. So are r²SCAN's own gap and band edges above.", "The level (+1/0) is shallow: no deeper state of its electron was found by a search that began in PBEsol, and a hydrogen-like model with a calculated band mass of 0.5 free-electron masses binds it by under 0.01 eV.", "At a charge of +1, it has 4 Ba at 2.77 Å and 2 Sr at 2.76 to 2.80 Å, where O had 4 Ba at 2.67 to 2.71 Å and 2 Sr at 2.67 Å.", "These energies put the crystal 36 meV per atom above its competing phases of other formulas, so it is taken as level with them, which narrows the chemical potentials' range or fixes them.", "At a charge of −1 the extra electrons spread widely from each of the search's usual starting structures that settled in PBEsol, whose conduction band lies too low. So four distorted starting structures were relaxed again at a k-point where that band lies 0.54 eV higher. None gave a settled structure with those electrons localised in the gap. A DX centre isn't ruled out.", "F₂ and O₂ are taken as no richer than at 1000 K and 1 bar, and all else is at 0 K. With the Fermi level less than 3.09 eV above the valence-band top its energy is below zero, so it would form until it had pushed the Fermi level back.", "Only the nearest neighbours are listed, so longer bonds may be left out. HSE06 often makes so wide a gap too narrow, by a few tenths of an eV or, in the widest, by over 2 eV, so levels may lie further from one edge or both than is given, and one just inside the true gap may be missed. The edges' error also passes into the formation energies of charged states, and of those with a shallow or localised carrier."]}, "run_times": {"this_property": ["Our DFT code, r²SCAN single point, 3 runs: from 7 s (14 atoms, 48 k-points) to 46 s (84 atoms, 1 k-point, charged cell) on 4 vCPUs (Intel Xeon), summing to 95 s.", "Our DFT code, HSE06 single point with band energies (14 atoms, 49 k-points, bands at 3 k-points): 86 s on 16 vCPUs (AMD EPYC).", "Our DFT code, r²SCAN single point with band energies (14 atoms, 120 k-points, bands at 4 k-points): 12 s on 4 vCPUs (Intel Xeon 6975P-C).", "Our DFT code, r²SCAN DFPT Γ-point phonons, permittivity and Born charges with their ground state (14 atoms, 49 k-points, further k-points of its own for the field's response): 91 s on 4 vCPUs (Intel Xeon 6975P-C).", "pydefect, finite-size charge corrections, 11 runs: 2 to 3 s each on 4 vCPUs, summing to 29 s.", "Its runs, timed or not, include those on the perfect crystal, and any on an element, but not those behind its hull of competing phases."]}}